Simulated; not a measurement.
{"formula": "Sr4Ir2Ga3", "space_group": "C2/m", "property": "plasma frequency and Fermi velocity", "method": {"name": "r²SCAN", "program": "The DFT code and BoltzTraP2 26.3.1", "known_error": "In our tests on 28 metals, its plasma frequencies missed the measured ones by 13% in the median and were mostly too high, most of all in the magnets Fe and FeSn, at 1.7 and 2.6 times the measured."}, "notes": ["BoltzTraP2 interpolated the bands from 648 irreducible k-points. The sums over the Fermi surface are at 300 K, without spin–orbit coupling. The plasma frequency is Drude's, unscreened. All electrons are taken to have one mean free path λ, which isn't calculated. Correlations that make electrons heavier are left out."], "structure": {"cell": {"a": 16.695, "b": 4.043, "c": 7.517, "beta": 108.89}, "sites": [["Sr", "4i", 0.2286, 0, 0.1878], ["Sr", "4i", 0.4231, 0, 0.6134], ["Ir", "4i", 0.4158, 0, 0.0541], ["Ga", "2a", 0, 0, 0], ["Ga", "4i", 0.0998, 0, 0.7583]], "relaxed_in": "r²SCAN", "starting_structure": "a calculated one from the Alexandria database"}, "values": {"plasma_frequency_eV": 2.9, "rms_fermi_velocity_1e5_m_per_s": 4.14, "resistivity_times_mean_free_path_1e-16_ohm_m2": 26.2, "lowest_plasma_frequency_eV": 2.13, "highest_plasma_frequency_eV": 3.67, "resistivity_times_mean_free_path_along_best_axis_1e-16_ohm_m2": 16.9, "resistivity_times_mean_free_path_along_worst_axis_1e-16_ohm_m2": 42.4}, "ground_state": {"method": "r²SCAN", "program": "dft", "energy_above_hull_meV_per_atom": 58, "magnetic_order": "none"}, "notes_on_the_results": {"notes": ["The plasma frequency is 3.67 eV along b, 2.67 at 8° from [10−1] and 2.13 at 29° from the normal to the ab plane, with a root mean square of 2.90. On their own k-mesh, these sums have 0.50 states per eV and atom at the Fermi level.", "The resistivity times λ is 16.9 × 10⁻¹⁶ Ω m² along b, 31.4 at 6° from [10−1] and 42.4 at 26° from the normal to the ab plane, with a harmonic mean of 26.2."]}, "run_times": {"this_property": ["r²SCAN single point with band energies, 5 runs (9 atoms, 200 k-points): from 13 s (bands at 112 k-points) to 23 s (bands at 648 k-points) on 16 vCPUs (AMD EPYC), summing to 81 s.", "BoltzTraP2, band interpolation and Boltzmann transport, 3 runs (9 atoms, 5 bands): from 3 s (112 irreducible k-points) to 4 s (648 irreducible k-points) on 4 vCPUs (AMD EPYC), summing to 10 s.", "Together these used 22 vCPU-minutes."]}}